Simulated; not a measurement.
{"formula": "Ba6Au3F", "space_group": "Cmc2_1", "property": "Mössbauer parameters", "of": {"nucleus": "197Au"}, "method": {"name": "r²SCAN", "program": "dft", "known_error": "Those of linear gold(I) were 11 to 38% too small, and those of square-planar gold(III) up to 1.9 mm/s off, most of all where the measured one is near zero."}, "notes": ["Spin–orbit coupling is left out, which can move the gradients at and beside Au. In our tests it moved some heavy elements' by next to nothing, and Bi's in Bi₂Se₃ by over half.", "Where the asymmetry is near 1, the signs and Vzz's axis say little.", "The line was fitted to shifts from −1.47 to +2.45 mm/s, so one outside that range may be further off."], "values": {"sites": {"Au1": {"isomer_shift_mm_per_s": null, "quadrupole_splitting_mm_per_s": 1.43, "Vzz_1e21_V_per_m2": 11.8, "asymmetry": 0.95, "Vzz_axis": "at 42° to its shortest bond (to Ba)"}, "Au2": {"isomer_shift_mm_per_s": null, "quadrupole_splitting_mm_per_s": 1.03, "Vzz_1e21_V_per_m2": 9.47, "asymmetry": 0.39, "Vzz_axis": "at 26° to its shortest bond (to Ba)"}}}, "structure": {"cell": {"a": 12.788, "b": 16.067, "c": 7.732}, "sites": [["Ba", "4a", 0, 0.0452, 0], ["Ba", "4a", 0, 0.2206, 0.4473], ["Ba", "8b", 0.1609, 0.2728, 0.9417], ["Ba", "8b", 0.1671, 0.4739, 0.4457], ["Au", "4a", 0, 0.3933, 0.7256], ["Au", "8b", 0.1691, 0.1062, 0.664], ["F", "4a", 0, 0.2029, 0.0991]], "relaxed_in": "r²SCAN", "starting_structure": "a calculated one from the Alexandria database"}, "ground_state": {"method": "r²SCAN", "program": "dft", "energy_above_hull_meV_per_atom": 33, "magnetic_order": "none"}, "notes_on_the_results": {"notes": ["The parameters are for atoms at rest. Velocities are for the γ ray of 77.3 keV. The splitting has the sign of eQVzz, for the ground level's tabulated quadrupole moment Q of +547 mb (Stone, IAEA, INDC(NDS)-0833, 2021). A site's number counts its element's sites in the structure's order.", "At Au1 the isomer shift comes out as +7.80 mm/s.", "At Au2 the isomer shift comes out as +7.56 mm/s.", "By Löwdin's projections in the DFT code, Au1's d orbitals hold 9.69 electrons, and dxy + dx²−y² − (dxz + dyz)/2 − dz² is +0.01, with z along the axis of Vzz; Au2's d orbitals hold 9.70 electrons, and dxy + dx²−y² − (dxz + dyz)/2 − dz² is +0.01, with z along the axis of Vzz. These counts move charge from anions to cations, so they compare only between sites with like neighbours, and to about 0.03 electron. A positive imbalance makes Vzz more positive, but uneven p orbitals, which aren't counted, often outweigh it.", "The isomer shift is against a source in Pt, from the density at the nucleus by a straight line that is fitted to the measured shifts of 12 sites. It misses those by nearly a fifth of their range, so the shift isn't given as a value."]}, "run_times": {"this_property": ["r²SCAN single point with electric field gradients (20 atoms, 250 k-points): 3.6 min on 4 vCPUs (Intel Xeon).", "r²SCAN single point with electric field gradients on a coarser k-mesh as a check (20 atoms, 120 k-points): 3.0 min on 4 vCPUs (Intel Xeon).", "r²SCAN single point (20 atoms, 120 k-points): 93 s on 16 vCPUs (Intel Xeon).", "Together these used 51 vCPU-minutes."]}}